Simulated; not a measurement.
{"formula": "BaCo2S3", "space_group": "Cmcm", "property": "band gap and magnetic moments under pressure", "method": {"name": "r²SCAN, from cells of slightly less and more volume with the shape and atoms relaxed, at 0 K", "program": "dft", "known_error": "In our tests of r²SCAN on nine mostly stiff crystals without moments, the gap's dE/d ln V was on average 1.0 eV from the measured one and its dE/dP 7 meV per GPa, though a soft crystal's error per GPa can be many times that, and those tests say nothing of a magnet's slopes."}, "notes": ["The remaining notes are on the crystal's structure and ground state.", "r²SCAN's large moments can open a gap in a chalcogenide or pnictide of Fe, Co or Ni that is really a metal, as FeSe is, though a real gap may also be over twice as wide.", "r²SCAN can choose the wrong magnetic order, or give one to a crystal that really has none."], "caution": "The crystal's structure or ground state is in some doubt; see the notes after the results.", "values": {"gap_slope_with_pressure_meV_per_GPa": -97.9, "gap_slope_with_log_volume_eV": 3.35, "least_direct_gap_slope_with_log_volume_eV": 3.95, "log_moment_slope_with_log_volume": 0.49, "hydrostatic_bulk_modulus_GPa": 34.2}, "structure": {"cell": {"a": 8.892, "b": 11.063, "c": 5.395}, "sites": [["Ba", "4c", 0, 0.1873, 0.25], ["Co", "8e", 0.3411, 0, 0], ["S", "4c", 0, 0.6096, 0.25], ["S", "8g", 0.209, 0.8803, 0.25]], "relaxed_in": "r²SCAN", "starting_structure": "a calculated one from the Alexandria database"}, "ground_state": {"method": "r²SCAN", "program": "dft", "energy_above_hull_meV_per_atom": 55, "band_gap_eV": 0.28, "magnetic_order": "antiferromagnetic", "kind_of_order_is_decided_in_this_method": false}, "notes_on_the_results": {"notes": ["With 1% less and more volume (steps of 0.01 in ln V), and the shape and atoms relaxed, in the same magnetic order, the pressure changes by +0.35 and −0.33 GPa, which is a bulk modulus of 34.2 GPa. Each 1% of volume changes a by 0.25%, b by 0.71% and c by 0.05%.", "The r²SCAN gap changes by −34 meV when squeezed and by +33 meV when stretched, so dE/d ln V is 3.35 eV and dE/dP is −97.9 meV per GPa.", "The least direct gap changes by −40 meV when squeezed and by +39 meV when stretched, so its dE/d ln V is 3.95 eV and its dE/dP is −115.5 meV per GPa.", "The integral of the spin density's size, which is 0.78 μB per atom, changes by −0.50% when squeezed and by +0.49% when stretched, so d ln m/d ln V is 0.49.", "The remaining notes are on the crystal's structure and ground state.", "The magnetic order is undecided, since the runs disagree on how the lowest states rank.", "In its magnetic order, a distortion strains the crystal by up to 0.3% and shifts atoms by up to 0.05 Å, which is averaged out in the structure that is given."]}, "run_times": {"this_property": ["r²SCAN relaxation in a fixed cell, 7 runs (24 atoms, 80 k-points, spin-polarised): from 29 s (1 step) to 81 s (4 steps) on 16 vCPUs (AMD EPYC), summing to 6.1 min.", "r²SCAN single point with band energies, 2 runs (24 atoms, 80 k-points, bands at 92 k-points, spin-polarised): 65 to 72 s each on 16 vCPUs (AMD EPYC).", "Together these used 2.2 vCPU-hours."]}}